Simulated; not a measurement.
{"formula": "CsSbSe2", "space_group": "P2_1/c", "property": "refractive index and optical absorption", "method": {"name": "r²SCAN+rVV10 by independent particles, moved to HSE06's gap, without excitons, local fields, phonons or spin–orbit coupling", "program": "dft", "known_error": "In our tests on 54 crystals with direct gaps over 1.2 eV, it missed the refractive index measured below the gap by 3% on average, while Abbe numbers were about a quarter too high, and absorption near the edge was often only half the measured."}, "notes": ["If p, d or f levels of Sb form a band edge, spin–orbit coupling mixes them, which can brighten a weak or forbidden transition, though not one that parity forbids, and can shrink the spread between polarisations.", "The onsets share the error of HSE06's gap. In our tests on 150 semiconductors to which it gave 1 to 4 eV, HSE06 missed the measured gap by 0.3 eV on average, and was up to about 1 eV too narrow in ionic ones.", "Coordinates of k are in the reciprocal axes of the conventional cell.", "The remaining notes are on the crystal's structure and ground state.", "A measured crystal that otherwise matches it is reported with a distortion to a lower symmetry, which the calculated one lacks.", "The gap in r²SCAN+rVV10 is typically 20 to 30% too narrow, by our tests."], "values": {"refractive_index_at_long_wavelengths": 2.61, "electronic_permittivity": 6.81, "refractive_index_at_589_nm": 3.06, "refractive_index_at_589_nm_by_polarisation": {"at 16° from a": 2.62, "along b": 3.06, "at 29° from c": 3.44}, "birefringence_at_long_wavelengths": 0.475, "birefringence_at_589_nm": 0.824, "abbe_number": null, "onset_of_direct_absorption_at_1_per_μm_eV": 2.23, "onset_above_band_gap_eV": 0.3, "onset_of_direct_absorption_at_10_per_μm_eV": 2.6, "direct_absorption_at_589_nm_per_μm": 0, "efficiency_of_an_ideal_solar_cell_0.5_μm_thick_by_direct_absorption_percent": 15.2}, "structure": {"cell": {"a": 7.571, "b": 10.191, "c": 7.477, "beta": 102.74}, "sites": [["Cs", "4e", 0.1655, 0.0614, 0.2881], ["Sb", "4e", 0.4096, 0.6692, 0.369], ["Se", "4e", 0.1724, 0.7476, 0.5453], ["Se", "4e", 0.3233, 0.07, 0.7964]], "relaxed_in": "r²SCAN+rVV10", "starting_structure": "a calculated one from the Materials Project"}, "ground_state": {"method": "r²SCAN+rVV10", "program": "dft", "energy_above_hull_meV_per_atom": 0, "magnetic_order": "none"}, "notes_on_the_results": {"notes": ["Every transition is moved up by 0.40 eV, which makes the least direct gap 2.19 eV, as in HSE06. The band gap in HSE06 is 1.92 eV, and without phonons nothing is absorbed between the two.", "The transition across r²SCAN+rVV10's least direct gap, at the zone-boundary point k = (0.5, 0, 0), is forbidden or nearly so: its Kane energy 2|p|²/m is under 0.01 eV. The first transition at that point whose mean Kane energy is 1 eV or more lies 0.06 eV higher.", "Some polarisation reaches 1 per μm at 2.21 eV, and at 2.42 eV all of them do, a spread of 0.22 eV. The first polarisation lies along b and the last at 34° from a, 90° apart.", "Up to 9 eV, the mean ε₂, smoothed by 0.1 eV, has peaks of 9.4 at 3.5 eV and 7.1 at 6.5 eV.", "The mean index rises by 0.4536 from 656 to 486 nm, for an Abbe number of 4.5, which doesn't count, since the crystal absorbs at or near those wavelengths.", "Sunlight (AM1.5G) offers 16.4 mA/cm² above the band gap of 1.92 eV, of which a film 500 nm thick on a mirror, with no reflection at its front, absorbs 10.3 by direct transitions. With only the radiative loss of a perfect absorber with that gap, a film's efficiency would be 15.2%."]}, "run_times": {"this_property": ["HSE06 single point with band energies (16 atoms, 20 k-points, bands at 7 k-points): 28 s on 32 vCPUs (AMD EPYC).", "r²SCAN+rVV10 single point with independent-particle optics (16 atoms, 36 k-points, 96 empty bands, k·p interpolation between the k-points): 24 min on 4 vCPUs (AMD EPYC).", "r²SCAN+rVV10 single point with independent-particle optics (16 atoms, 36 k-points, 1 k-point for the optics, 33 empty bands): 23 s on 16 vCPUs (AMD EPYC).", "Together these used 1.9 vCPU-hours."]}}